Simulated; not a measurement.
{"formula": "Mn4SnSe8", "space_group": "R-3m", "property": "magnetic moments under pressure", "method": {"name": "r²SCAN, from cells of slightly less and more volume with the shape and atoms relaxed, at 0 K", "program": "dft", "known_error": "In our tests of r²SCAN on three strongly magnetic metals, the net moment's fall with pressure was within 12% of the measured one in two of them, but three times too small in YFe₂, and in 29 crystals whose d ln m/d ln V was 1 or more, another meta-GGA found no magnetic order in half, and typically differed by a factor of two in the rest."}, "notes": ["The values leave out spin–orbit coupling.", "The remaining notes are on the crystal's structure and ground state.", "Without a U, r²SCAN can turn an insulating sulfide or selenide with moments into a metal, as r²SCAN did GaV₄S₈ in our tests, though most such metals had no gap in HSE06 either.", "r²SCAN can give a metal moments that are too large, or that the real one lacks, and can choose the wrong order."], "values": {"log_moment_slope_with_log_volume": 0.34, "hydrostatic_bulk_modulus_GPa": 32.2}, "structure": {"cell": {"a": 7.35, "c": 20.135}, "sites": [["Mn", "3a", 0, 0, 0], ["Mn", "9e", 0.5, 0, 0], ["Sn", "3b", 0, 0, 0.5], ["Se", "6c", 0, 0, 0.2657], ["Se", "18h", 0.165, 0.835, 0.5958]], "relaxed_in": "r²SCAN", "starting_structure": "a calculated one from the Alexandria database"}, "ground_state": {"method": "r²SCAN", "program": "dft", "energy_above_hull_meV_per_atom": 47, "magnetic_order": "ferromagnetic"}, "notes_on_the_results": {"notes": ["With 2% less and more volume (steps of 0.02 in ln V), and the shape and atoms relaxed, in the same magnetic order, the pressure changes by +0.68 and −0.61 GPa, which is a bulk modulus of 32.2 GPa. Each 1% of volume changes a by 0.20% and c by 0.60%.", "The integral of the spin density's size, which is 1.35 μB per atom, changes by −0.68% when squeezed and by +0.69% when stretched, so d ln m/d ln V is 0.34. The net moment changes by +0.001 and −0.003 μB per formula unit."]}, "run_times": {"this_property": ["r²SCAN relaxation in a fixed cell, 5 runs (13 atoms, 7×7×7 k-mesh, spin-polarised): from 17 s (1 step) to 40 s (4 steps) on 16 vCPUs, summing to 2.5 min."]}}